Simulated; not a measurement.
{"formula": "ScMgPt2", "space_group": "P4/mmm", "property": "electron–phonon coupling and superconductivity", "method": {"name": "An attempt at harmonic phonons and their coupling to the electrons by linear response in r²SCAN, without spin–orbit coupling", "program": "dft", "known_error": "In our tests, several metals that have been made had an imaginary phonon in PBEsol, and of the 48 that didn't, three had one in r²SCAN."}, "structure": {"cell": {"a": 3.338, "c": 5.963}, "sites": [["Sc", "1a", 0, 0, 0], ["Mg", "1b", 0, 0, 0.5], ["Pt", "2h", 0.5, 0.5, 0.2544]], "relaxed_in": "r²SCAN", "starting_structure": "a calculated one from the Open Quantum Materials Database"}, "values": {"electron_phonon_coupling_lambda": null, "superconducting_temperature_K": null}, "ground_state": {"method": "r²SCAN", "program": "dft", "energy_above_hull_meV_per_atom": 0, "magnetic_order": "none"}, "notes_on_the_results": {"notes": ["No value is given. In r²SCAN it has an imaginary harmonic phonon, of 2.8i meV at q = (0.25, 0.25, 0) in the reciprocal axes of the cell that is given. The crystal may distort, or be held by its atoms' own motion, or the functional may be wrong. A mode this small can also come from too few k-points. In that phonon, Pt has 59% of the atoms' mean square displacement, Mg 28% and Sc 13%. That displacement is 100% in the plane of a and b. Of the mean square motion between Pt and its nearest neighbours (Mg, Pt and Sc), 2% is along the bonds and the rest across them. There were 2 runs, in which the phonons' mesh, the k-points and the Fermi surface's mesh stood for supercells of the following widths. At 12, 35 and 117 Å, some phonons came out imaginary between the calculated wavevectors. At 13, 40 and 120 Å, a calculated phonon was imaginary, at 2.8i meV. Spin–orbit coupling is left out, which may matter with Pt."]}, "run_times": {"this_property": ["r²SCAN single point (4 atoms, 128 k-points): 4 s on 4 vCPUs (Intel Xeon).", "r²SCAN relaxation (4 atoms, 576 k-points, 4 steps): 12 s on 4 vCPUs (Intel Xeon).", "r²SCAN relaxation (4 atoms, 3,150 k-points, 4 steps): 13 s on 16 vCPUs (Intel Xeon).", "r²SCAN DFPT electron–phonon coupling with its ground state, Boltzmann resistivity and Eliashberg equations, completed despite an imaginary phonon (4 atoms, 486 k-points, 18-point q-mesh, 18,000-point fine k- and q-mesh): 32 min on 16 vCPUs (Intel Xeon).", "r²SCAN DFPT electron–phonon coupling with its ground state, Boltzmann resistivity and Eliashberg equations, stopped early after an imaginary phonon (4 atoms, 864 k-points, 32-point q-mesh): 92 s on 60 vCPUs (Intel Xeon).", "Together these used 10 vCPU-hours."]}}